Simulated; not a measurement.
{"formula": "Ni2Pd3Pt2", "space_group": "C2/m", "property": "Bader charges", "method": {"name": "r²SCAN, with Bader's analysis of the density", "program": "our DFT code", "known_error": "In our tests on over 100 crystals, our DFT code's and VASP's mean charges of an element differed by 0.01 e in the median, and by about 0.3 e at most, in perchlorates, where our DFT code's match a calculation with all the electrons."}, "notes": ["Sites are numbered by element in the order of the structure's list, and are given only where an element's atoms differ by 0.05 e or more.", "A Bader charge is not an oxidation state: in a salt it's usually smaller, and in an alloy it also counts how the atoms share the space.", "Our own script averages the atoms' charges, and gives any maximum of the density on a bond between two like atoms of a non-metal or metalloid to those atoms.", "Electrons between the atoms, as in an electride, count as an atom's unless the density has a maximum there.", "The values leave out spin–orbit coupling.", "The remaining notes are on the crystal's structure and ground state.", "r²SCAN can give a metal moments that are too large, or that the real one lacks, and can choose the wrong order."], "values": {"mean_charges_e": {"Ni": 0.46, "Pd": -0.04, "Pt": -0.4}, "charges_of_unlike_sites_e": {"Pd1": -0.08, "Pd2": -0.02}, "mean_basin_volumes_Å3": {"Ni": 10.5, "Pd": 14.4, "Pt": 17.1}}, "structure": {"cell": {"a": 8.45, "b": 3.861, "c": 6.127, "beta": 100.1}, "sites": [["Ni", "4i", 0.2849, 0, 0.8548], ["Pd", "2a", 0, 0, 0], ["Pd", "4i", 0.143, 0, 0.433], ["Pt", "4i", 0.4202, 0, 0.2684]], "relaxed_in": "r²SCAN", "starting_structure": "a calculated one from the Alexandria database"}, "ground_state": {"method": "r²SCAN", "program": "our DFT code", "energy_above_hull_meV_per_atom": 35, "magnetic_order": "ferromagnetic"}, "run_times": {"this_property": ["Our DFT code, r²SCAN single point with Bader charges (7 atoms, 972 k-points, spin-polarised): 54 s on 16 vCPUs (AMD EPYC)."]}}